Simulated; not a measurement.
{"formula": "YSbSe3", "space_group": "P2_1/m", "property": "point defect", "of": {"defect": "interstitial H"}, "method": {"name": "HSE06 supercell at one k-point, with the atoms held where r²SCAN+rVV10 left them after a search in PBEsol, and corrected for its size", "program": "VASP 6.6.1, with our DFT code for the band gap and the permittivities, and pydefect 0.10.1 for the correction", "known_error": "Hydrogen's levels were 0.09 eV from measured ones on average in eight semiconductors."}, "notes": ["Charges from +1 to −1 were calculated, in a supercell of 50 atoms whose images lie 10.9 Å apart. There, at one mean-value k-point, away from Γ, VASP relaxed eleven defect structures with PBEsol, and then, with r²SCAN+rVV10, the best at each charge that the defect held. A relaxation stops, often at its first step in the second functional, once it is predicted to gain under 4 meV more in the first or 8 meV in the second, and that gain is counted. One that runs out of steps may have up to 50 meV left. The size correction (after Kumagai and Oba) uses a static permittivity of 8 to 28 by axis.", "Only its likeliest places were calculated, so a lower one may have been missed. Only the nearest neighbours are listed, so longer bonds may be left out.", "The remaining notes are on the crystal's structure and ground state.", "Without spin–orbit coupling, a narrow gap in r²SCAN+rVV10 of a compound of Sb, Te, Hg or Tl can be too wide as well as too narrow."], "values": {"host_band_gap_eV": 1.33, "stable_charges": [1, -1], "transition_levels": [{"charges": "+1/-1", "above_valence_band_eV": 0.83, "below_conduction_band_eV": 0.51}]}, "structure": {"cell": {"a": 7.237, "b": 4.044, "c": 9.69, "beta": 90.37}, "sites": [["Y", "2e", 0.0745, 0.25, 0.1839], ["Sb", "2e", 0.4128, 0.25, 0.7979], ["Se", "2e", 0.1, 0.25, 0.6569], ["Se", "2e", 0.4211, 0.25, 0.3424], ["Se", "2e", 0.7718, 0.25, 0.9921]], "relaxed_in": "r²SCAN+rVV10", "starting_structure": "a calculated one from the Alexandria database"}, "ground_state": {"method": "r²SCAN+rVV10", "program": "our DFT code", "energy_above_hull_meV_per_atom": 30, "magnetic_order": "none"}, "notes_on_the_results": {"notes": ["VASP then ran HSE06 on three of the defect's structures and on the perfect cell, with the atoms held. Those are the states that were stable in r²SCAN or might become so, and the hybrid hasn't tested any other charge. The valence-band top is the perfect cell's highest level, moved by r²SCAN's step from its k-point to the true top, and the gap of 1.3 eV is HSE06's by our DFT code. These values leave out spin–orbit coupling, which narrows the ground state's gap by 0.05 eV.", "As the Fermi level rises through the gap, the defect's charge goes from +1 to −1. (+1/−1) lies 0.83 eV above the valence-band top and 0.51 eV below the conduction-band bottom. It takes more than one electron at once (negative U), and there the charge 0 lies 0.24 eV higher.", "Counting from the valence-band top, the study from r²SCAN+rVV10's energies, in the same gap, has (+1/−1) at 0.71 eV.", "At a charge of +1, it has 1 Se at 1.48 Å. At a charge of −1, it has 2 Y at 2.09 Å."]}, "run_times": {"this_property": ["Our DFT code, r²SCAN single point, 2 runs (10 atoms): 13 s (36 k-points) and 20 s (140 k-points) on 4 vCPUs (AMD EPYC).", "Our DFT code, r²SCAN single point with band energies (10 atoms, 36 k-points, bands at 86 k-points): 12 s on 16 vCPUs (AMD EPYC).", "Our DFT code, r²SCAN single point with band energies, 2 runs (10 atoms, 36 k-points): 12 s (bands at 22 k-points) and 22 s (bands at 29 k-points) on 4 vCPUs (AMD EPYC).", "Our DFT code, HSE06 single point with band energies (10 atoms, 72 k-points, bands at 3 k-points): 4.0 min on 16 vCPUs (Intel Xeon).", "Our DFT code, r²SCAN single point with band energies (10 atoms, 72 k-points, bands at 4 k-points): 11 s on 4 vCPUs (Intel Xeon 6975P-C).", "Our DFT code, r²SCAN DFPT Γ-point phonons, permittivity and Born charges with their ground state (10 atoms, 96 k-points, further k-points of its own for the field's response): 68 s on 16 vCPUs (AMD EPYC).", "pydefect, finite-size charge corrections, 13 runs: 2 to 4 s each on 4 vCPUs, summing to 30 s.", "Its runs, timed or not, include those on the perfect crystal, and the semilocal search for the defect's structures."]}}